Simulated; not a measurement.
{"formula": "Y5PTe5", "space_group": "C2/m", "property": "relaxed structure and formation energy", "method": {"name": "r²SCAN+rVV10", "program": "dft"}, "notes": ["A learned potential took the relaxation's first steps, and DFT finished it. No distortion of lower symmetry was looked for, except any that an order of spins or orbitals brings, so the crystal may be unstable against one.", "The values with spin–orbit coupling rest on a further run, with no atom moved. All the others leave it out.", "The hull is built from a list of measured and predicted phases of these elements, in the same method. Most of those were relaxed by a learned potential and then loosely by DFT, which in a few left the potential's cell as it was.", "In our tests the cohesive energies of 22 transition metals missed by 0.4 eV per atom on average, and a compound carries its elements' errors in proportion.", "The states at the Fermi level are averaged over about 0.1 eV.", "A label such as Y1 counts that element's sites, in the structure's order.", "The formation energy is relative to hcp Y (ferromagnetic in r²SCAN+rVV10, unlike the real metal; the moments lower that metal by about 40 meV per Y atom), black P (measured enthalpies usually start from red P or else from white P, which lies higher) and trigonal Te.", "Our list of phases has no other structure of this formula, so none was compared."], "structure": {"cell": {"a": 13.502, "b": 6.052, "c": 8.5, "beta": 108.79}, "sites": [["Y", "2a", 0, 0, 0], ["Y", "4i", 0.3449, 0, 0.1562], ["Y", "4i", 0.3465, 0, 0.6872], ["P", "2b", 0, 0.5, 0], ["Te", "2d", 0, 0.5, 0.5], ["Te", "4i", 0.1627, 0, 0.8221], ["Te", "4i", 0.1714, 0, 0.3367]], "relaxed_in": "r²SCAN+rVV10", "before_relaxation": {"source": "a calculated one from the Alexandria database", "space_group": "C2/m", "cell": {"a": 13.556, "b": 6.093, "c": 8.554, "beta": 108.9}, "sites": [["Y", "2a", 0, 0, 0], ["Y", "4i", 0.3445, 0, 0.1544], ["Y", "4i", 0.347, 0, 0.6885], ["P", "2b", 0, 0.5, 0], ["Te", "2d", 0, 0.5, 0.5], ["Te", "4i", 0.1621, 0, 0.8206], ["Te", "4i", 0.1719, 0, 0.3368]]}}, "values": {"formation_energy_eV_per_atom": -1.708, "energy_above_hull_meV_per_atom": 30, "cohesive_energy_eV_per_atom": 5.14, "band_gap_eV": 0.0, "states_at_fermi_level_per_eV_per_atom": 0.35, "unenhanced_sommerfeld_coefficient_mJ_per_K2_per_mol_of_atoms": 0.83, "density_g_per_cm3": 5.62, "volume_Å3_per_atom": 29.89, "magnetic_order": "none", "formation_energy_with_spin_orbit_eV_per_atom": -1.701, "band_gap_with_spin_orbit_eV": 0.0, "states_at_fermi_level_with_spin_orbit_per_eV_per_atom": 0.35, "dimensions_of_bonding": 3, "is_polar": false, "nearest_neighbours_Å": {"Y–P": 2.8, "Y–Te": 2.99}, "neighbours": {"Y1": "2 P at 3.03 Å and 4 Te (2 at 3.04 and 2 at 3.05 Å) [YP₂Te₄ octahedron]", "Y2 and Y3": "1 P at 2.80 to 2.82 Å and 5 Te at 2.99 to 3.19 Å [YPTe₅ octahedron, angles 84 to 95°]", "P": "6 Y (2 at 2.80, 2 at 2.82 and 2 at 3.03 Å)", "Te1": "4 Y (2 at 2.99 and 2 at 3.00 Å)", "Te2": "5 Y (3 at 3.04, 1 at 3.05 and 1 at 3.10 Å)", "Te3": "5 Y at 3.04 to 3.19 Å"}, "shortest_distances_of_other_pairs_Å": {"Y–Y": 3.95}, "lowest_mixture_of_other_formulas": [{"formula": "Y3Te4", "space_group": "C2/m", "share_of_atoms": 0.636, "formation_energy_eV_per_atom": -1.682, "structure_is_by_analogy": true}, {"formula": "Y2PTe", "space_group": "P6_3/mmc", "share_of_atoms": 0.364, "formation_energy_eV_per_atom": -1.838, "structure_is_by_analogy": true}], "energy_above_that_mixture_meV_per_atom": 30}, "notes_on_the_results": {"notes": ["Through its 2 P and 4 Te, Y1 shares edges with 10 Y, and corners with 6 Y (Y–P/Te–Y 173 to 180°). Through its 1 P and 5 Te, Y2 shares edges with 10 Y, and corners with 4 Y (Y–P/Te–Y 171 to 180°). Through its 1 P and 5 Te, Y3 shares edges with 9 Y, and corners with 6 Y (Y–P/Te–Y 170 to 180°).", "No lower state came from starting with parallel spins."], "on_the_method": {"known_error": "On compounds with a large volume per atom in our tests, it missed measured formation enthalpies by 0.06 eV per atom and volumes by 1.7% on average. Its competing phases and elements may have used any of our builds. Put on one zero, their energies agreed within 0.13 meV per atom in nine of ten, but about one magnetic run in fifty ended in another state."}}, "run_times": {"relaxation_and_ground_state": ["The learned potential PET-MAD, first guess at the structure, which DFT may not use (11 atoms): 9 s on 4 vCPUs (AMD EPYC).", "r²SCAN+rVV10 single point (11 atoms, 30 k-points, spin-polarised): 18 s on 4 vCPUs (Intel Xeon).", "r²SCAN+rVV10 single point, 4 runs (11 atoms): from 5 s (120 k-points, light settings) to 12 s (288 k-points) on 16 vCPUs (AMD EPYC), summing to 35 s.", "r²SCAN+rVV10 relaxation (11 atoms, 120 k-points, 7 steps): 16 s on 16 vCPUs (AMD EPYC).", "r²SCAN+rVV10 single point with band energies (11 atoms, 135 k-points, bands at 206 k-points): 16 s on 16 vCPUs (AMD EPYC).", "r²SCAN+rVV10 single point with density of states (11 atoms, 60 k-points, 480-point k-mesh for the density of states): 15 s on 16 vCPUs (AMD EPYC).", "r²SCAN+rVV10+SOC single point with density of states (11 atoms, 60 k-points, 480-point k-mesh for the density of states): 45 s on 16 vCPUs (AMD EPYC).", "Together these used 36 vCPU-minutes."]}}